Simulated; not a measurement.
{"formula": "NaBa3NbO6", "space_group": "R-3c", "property": "orbital make-up of the electronic states", "method": {"name": "r²SCAN, with Löwdin's projections of the states", "program": "our DFT code", "known_error": "In our tests on 61 crystals, our DFT code and VASP agreed within 0.05 eV on a centre and 1 point on a share nine times in ten, but another choice of orbitals often changes a share by 10 to 60% of itself, and typically moves a centre by 0.1 eV, or by 0.3 for an early metal's d and 0.7 for a metal's p."}, "notes": ["Our DFT code projects the states on free atoms' orbitals, made orthogonal by Löwdin's method, and our own script averages over energy, so counts and shares are approximate.", "A shell's centre is the mean energy of the middle 80% of its filled states, over all its element's atoms, and its marks are the means around their 10% and 90% points. Its count includes its share of the bonds, so a formally empty shell has one too.", "What a shell has below the lowest energy that is counted, as in the 2s bands of N, O and F, is left out, so its count can be short.", "Energies are from the valence-band top, and states are counted down to −12 eV, or −17 for Ba 5p. A shell may have gaps between its marks, so its centre is a mean and needn't be a level. Weight in a distant band can pull a mark far out, and the centre too.", "The shares of the highest filled and the lowest empty state are means over any states that are degenerate with them. Those within 0.3 eV can differ, since a flatter band nearby can outweigh that state.", "The rest of the states lies in shells that aren't named, such as most elements' outer s, or in no orbital, as between the atoms. Most metals' empty p shells aren't projected on, so their neighbours' counts and shares take in part of that weight.", "The empty d shell of Ba is projected on for the shares, and not for the counts.", "The d shell of Ba is wide enough to take in part of the neighbours' states, so its weight in the filled states can be too high.", "These states are calculated without spin–orbit coupling, which would split Ba 5p.", "The remaining notes are on the crystal's structure and ground state.", "In a wide-gap oxide of Ti, V, Nb, Ta, Mo or W, the gap in r²SCAN is typically 0 to 15% below the measured edge of absorption, by our tests."], "structure": {"cell": {"a": 10.29, "c": 11.934}, "sites": [["Na", "6a", 0, 0, 0.25], ["Ba", "18e", 0.3525, 0, 0.25], ["Nb", "6b", 0, 0, 0], ["O", "36f", 0.0204, 0.1688, 0.4019]], "relaxed_in": "r²SCAN", "starting_structure": "a calculated one from the Materials Project"}, "values": {"filled_shells": {"Ba 5p": {"electrons_per_atom": 5.9, "centre_eV": -10.54, "lower_mark_eV": -10.9, "upper_mark_eV": -9.6}, "Nb 4d": {"electrons_per_atom": 2.6, "centre_eV": -2.83, "lower_mark_eV": -3.6, "upper_mark_eV": -2.3}, "O 2p": {"electrons_per_atom": 5.2, "centre_eV": -1.32, "lower_mark_eV": -3.0, "upper_mark_eV": -0.2}}, "shares_within_0.3_eV_of_the_valence_band_top_percent": {"O 2p": 94, "Ba 5d": 3, "the rest": 4}, "shares_within_0.3_eV_of_the_conduction_band_bottom_percent": {"Nb 4d": 41, "Ba 5d": 39, "O 2p": 12, "the rest": 7}, "shares_of_the_highest_filled_state_percent": {"O 2p": 96, "Ba 5d": 1, "the rest": 2}, "shares_of_the_lowest_empty_state_percent": {"Ba 5d": 46, "Nb 4d": 36, "O 2p": 10, "the rest": 7}}, "ground_state": {"method": "r²SCAN", "program": "our DFT code", "energy_above_hull_meV_per_atom": 0, "magnetic_order": "none"}, "notes_on_the_results": {"notes": ["The highest energy at which Ba 5p holds most of the states is −10.11 eV, and the next band begins 6.85 eV above that."]}, "run_times": {"this_property": ["Our DFT code, r²SCAN single point with density of states, 2 runs (22 atoms, 4×4×4 k-mesh, 8×8×8 k-mesh for the density of states): 21 to 25 s each on 16 vCPUs (AMD EPYC).", "Of these, the runs added for the analysis of the shells (methods run: r²SCAN) used 6.7 vCPU-minutes.", "Of these, the runs added for the analysis of the band edges (methods run: r²SCAN) used 5.6 vCPU-minutes.", "A calculation may also rest on runs that weren't added for it."]}}